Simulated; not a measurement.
{"formula": "Sr6ZrO8", "space_group": "Fm-3m", "property": "point defect", "of": {"defect": "interstitial Zr"}, "method": {"name": "r²SCAN supercell at one k-point, searched from several starting structures in PBEsol, corrected for its size, and set against HSE06's band edges", "program": "VASP 6.6.1, with our DFT code for the band edges and the permittivity, and pydefect 0.10.1 for the correction", "known_error": "This sort of defect wasn't checked systematically, but donors' levels deeper than 0.1 eV were 0.4 eV from measured ones on average, and anion vacancies' 0.6 eV; formation energies were 0.5 eV off for Schottky and Frenkel pairs, nearly all in halides, and a like calculation of neutral oxygen vacancies was 0.8 eV off."}, "notes": ["The remaining notes are on the crystal's structure and ground state.", "The gap in r²SCAN is typically 20 to 30% too narrow, by our tests."], "caution": "Some of these results are doubtful; see the notes after them.", "structure": {"cell": {"a": 10.145}, "sites": [["Sr", "24d", 0, 0.25, 0.25], ["Zr", "4a", 0, 0, 0], ["O", "8c", 0.25, 0.25, 0.25], ["O", "24e", 0.211, 0, 0]], "relaxed_in": "r²SCAN", "starting_structure": "a calculated one from the Alexandria database"}, "values": {"host_band_gap_eV": 5.3, "stable_charges": [4, 3, 2, 0, -1, -2], "transition_levels": [{"charges": "+4/+3", "above_valence_band_eV": 3.42, "below_conduction_band_eV": 1.88}, {"charges": "+3/+2", "above_valence_band_eV": 4.03, "below_conduction_band_eV": 1.27}, {"charges": "+2/0", "above_valence_band_eV": 4.45, "below_conduction_band_eV": 0.85}, {"charges": "0/-1", "above_valence_band_eV": 5.05, "below_conduction_band_eV": 0.25}, {"charges": "-1/-2", "above_valence_band_eV": 5.08, "below_conduction_band_eV": 0.22}], "formation_energy_with_fermi_level_at_valence_band_top_eV": {"+4": -12.76, "+3": -9.34, "+2": -5.31, "+1": -0.75, "0": 3.59, "-1": 8.64, "-2": 13.72, "-3": 19.36, "-4": 25.2}, "formation_energy_with_fermi_level_in_mid_gap_eV": -2.16, "growth_for_these_energies": {"favours_the_defect": "most", "chemical_potentials_from_elements_at_0_K_eV": {"Zr": -0.11}, "in_equilibrium_with": ["the phases into which the crystal would decompose, in its place", "elemental Sr", "solid SrO from the Materials Project", "solid SrZrO₃ from the Materials Project"]}, "opposite_growth": {"chemical_potentials_from_elements_at_0_K_eV": {"Zr": -9.81}, "in_equilibrium_with": ["the phases into which the crystal would decompose, in its place", "O₂ gas at 1000 K and 1 bar", "solid SrO from the Materials Project", "solid SrZrO₃ from the Materials Project"], "adds_to_formation_energy_eV": 9.7}, "unpaired_electrons": {"+4": 0, "+3": 1, "+2": 0, "0": 4, "-1": 3, "-2": 2}, "capture_of_a_carrier": {"charge_before": 3, "captures": "hole", "zero_phonon_line_eV": 3.42, "relaxation_energy_eV": 1.29, "mean_phonon_energy_meV": 53, "huang_rhys_factor": 24.5, "classical_barrier_to_nonradiative_capture_eV": 0.88, "emission_peak_if_radiative_eV": 2.13, "emission_width_at_300_K_eV": 0.7}}, "ground_state": {"method": "r²SCAN", "program": "our DFT code", "energy_above_hull_meV_per_atom": 19, "magnetic_order": "none"}, "notes_on_the_results": {"notes": ["Charges from +4 to −4 were calculated, in a supercell of 60 atoms whose images lie 10.1 Å apart. There, at one mean-value k-point, away from Γ, VASP relaxed 25 defect structures with PBEsol, and then, with r²SCAN, the best at each charge that the defect held. A relaxation stops, often at its first step in the second functional, once it is predicted to gain under 4 meV more in the first or 8 meV in the second, and that gain is counted. One that runs out of steps may have up to 50 meV left. The size correction (after Kumagai and Oba) uses a static permittivity of 13.7.", "Aligned by the mean electrostatic potential, HSE06's valence-band top lies 0.74 eV below r²SCAN's, and its conduction-band bottom 0.24 eV above r²SCAN's, whose gap is 4.32 eV with the supercell's settings. Unless it is said below, a deep level stays put while those edges move, so its depth changes by that edge's shift.", "The level (+2/0) takes more than one electron at once (negative U), and there the charge +1 lies 0.11 eV higher.", "At a charge of +4, it has 3 O at 1.97 Å, and 3 O atoms have moved 0.9 to 1.0 Å towards it. At a charge of +3, with one unpaired electron and 68% of the atoms' spin on one Zr, it has 3 O at 2.01 Å, and 3 O atoms have moved 0.9 Å towards it. At a charge of +2, it has 3 O at 2.02 Å, and 3 O atoms have moved 0.8 Å towards it. At a charge of 0, with four unpaired electrons and 69% of the atoms' spin on one Zr, it has 2 O at 2.21 to 2.65 Å, and one O atom has moved 0.8 Å towards it. At a charge of −1, with three unpaired electrons and 63% of the atoms' spin on one Zr, it has 1 O at 2.20 Å, and one O atom has moved 0.8 Å towards it.", "These energies put the crystal 19 meV per atom above its competing phases of other formulas, which is within the functional's error, so it is taken as level with them, which narrows the chemical potentials' range or fixes them. From its element at 0 K, whatever else that would form, it costs 0.11 eV less.", "At a charge of +3 the defect can capture a hole from the valence-band top, which frees 3.42 eV. The atoms then move, by 3.7 amu^½ Å in mass-weighted distance, and give 1.29 eV to phonons, so the emission peaks at 2.13 eV. Of that relaxation, 0.48 eV is the correction for the cell's size, mostly for the ions' polarisation beyond it. The motion and its forces are only those within the cell. By the forces that set off that motion, the phonons' mean energy is 53 meV, and so the Huang–Rhys factor is 25. That makes the band 0.61 eV wide at half its height in the cold, and 0.70 eV at 300 K. The two states' parabolas cross 0.88 eV up, which is the classical barrier to capture without light. Any error in HSE06's gap passes into these energies. Stiff modes rule the phonons' mean energy, so the Huang–Rhys factor is a lower bound. This isn't the light of a transition within Zr's own d or f shells, which wasn't calculated. The hole is taken from its band's edge, though by this method it first traps itself in this crystal, by 0.62 eV, which would lower the zero-phonon line by as much. In our tests in GaN, this method's emission peaks were 0.15 to 0.9 eV too low.", "Where Zr has a partly filled d or f shell, its levels are less sure, since r²SCAN misplaces such a shell. That near the conduction-band bottom, and at so high a charge, (−1/−2) may not lie in the gap at all, given the error of the correction for the cell's size.", "O₂ is taken as no richer than at 1000 K and 1 bar, and all else is at 0 K. With the Fermi level less than 3.19 eV above the valence-band top its energy is below zero, so it would form until it had pushed the Fermi level back.", "At a charge of −3 and −4, where it isn't stable, the last carriers may be the band's own, which only so small a cell holds near the defect. The size correction reaches 3.0 eV, so the energy at a charge of +4 and +3 is less sure. The level (−1/−2) lies inside r²SCAN's own conduction band, and would leave the gap if it moved with that edge to HSE06's. The charge −1 is stable by only 0.01 eV, which is within this method's error, so it may not be stable at all. Its structure at a charge of −2 isn't described here, and may differ by bonds that are broken or made. Each charge's spin was chosen at a k-point that splits degenerate levels, and in PBEsol unless another came close there, so a higher one may be the true one. Only its likeliest places were calculated, so a lower one may have been missed. Only the nearest neighbours are listed, so longer bonds may be left out. HSE06 often makes so wide a gap too narrow, by a few tenths of an eV or, in the widest, by over 2 eV, so levels may lie further from one edge or both than is given, and one just inside the true gap may be missed. The edges' error also passes into the formation energies of charged states, and of those with a shallow or localised carrier."]}, "run_times": {"this_property": ["Our DFT code, r²SCAN single point (15 atoms, 4×4×4 k-mesh): 7 s on 4 vCPUs (Intel Xeon 6975P-C).", "Our DFT code, HSE06 single point with band energies (15 atoms, 3×3×3 k-mesh, bands at 1 k-point): 19 s on 16 vCPUs (AMD EPYC).", "Our DFT code, r²SCAN single point with band energies (15 atoms, 4×4×4 k-mesh, bands at 4 k-points): 6 s on 4 vCPUs (Intel Xeon).", "Our DFT code, r²SCAN DFPT Γ-point phonons, permittivity and Born charges with their ground state (15 atoms, 4×4×4 k-mesh, further k-points of its own for the field's response): 73 s on 4 vCPUs (AMD EPYC 9R45).", "pydefect, finite-size charge corrections, 31 runs: 2 s each on 4 vCPUs, summing to 62 s.", "Its runs, timed or not, include those on the perfect crystal, and any on an element, but not those behind its hull of competing phases."]}}